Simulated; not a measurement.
{"formula": "MgZrTi2", "space_group": "P4mm", "property": "Bader charges", "method": {"name": "r²SCAN, with Bader's analysis of the density", "program": "our DFT code", "known_error": "In our tests on over 100 crystals, our DFT code's and VASP's mean charges of an element differed by 0.01 e in the median, and by about 0.3 e at most, in perchlorates, where our DFT code's match a calculation with all the electrons."}, "notes": ["Sites are numbered by element in the order of the structure's list, and are given only where an element's atoms differ by 0.05 e or more.", "A Bader charge is not an oxidation state: in a salt it's usually smaller, and in an alloy it also counts how the atoms share the space.", "Our own script averages the atoms' charges, and gives any maximum of the density on a bond between two like atoms of a non-metal or metalloid to those atoms.", "Electrons between the atoms, as in an electride, count as an atom's unless the density has a maximum there."], "structure": {"cell": {"a": 2.953, "c": 9.172}, "sites": [["Mg", "1a", 0, 0, 0], ["Zr", "1b", 0.5, 0.5, 0.2861], ["Ti", "1a", 0, 0, 0.5246], ["Ti", "1b", 0.5, 0.5, 0.734]], "relaxed_in": "r²SCAN", "starting_structure": "a calculated one from the Alexandria database"}, "values": {"mean_charges_e": {"Mg": 1.13, "Zr": -0.66, "Ti": -0.23}, "charges_of_unlike_sites_e": {"Ti1": 0.29, "Ti2": -0.75}, "mean_basin_volumes_Å3": {"Mg": 10.1, "Zr": 28.4, "Ti": 20.8}}, "ground_state": {"method": "r²SCAN", "program": "our DFT code", "energy_above_hull_meV_per_atom": 57, "magnetic_order": "none"}, "run_times": {"this_property": ["Our DFT code, r²SCAN single point with Bader charges (4 atoms, 2,420 k-points): 23 s on 4 vCPUs (AMD EPYC)."]}}